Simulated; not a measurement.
{"formula": "Pt2PdSb", "space_group": "P4/mmm", "property": "relaxed structure and formation energy", "method": {"name": "r²SCAN", "program": "our DFT code", "known_error": "On compounds other than oxides and halides in our tests, it missed measured formation enthalpies by 0.06 eV per atom and volumes by 1.6% on average. Its competing phases and elements may have used any of our builds. Put on one zero, their energies agreed within 0.13 meV per atom in nine of ten, but about one magnetic run in fifty ended in another state."}, "notes": ["A learned potential took the relaxation's first steps, and DFT finished it. No distortion of lower symmetry was looked for, except any that an order of spins or orbitals brings, so the crystal may be unstable against one.", "The values with spin–orbit coupling rest on a further run, with no atom moved. All the others leave it out. In our tests on six compounds, our DFT code and VASP differed by 0.01 eV per atom on average in the coupling's effect on the formation energy.", "The hull is built from a list of measured and predicted phases of these elements, in the same method. Most of those were relaxed by a learned potential and then loosely by DFT, which in a few left the potential's cell as it was.", "In our tests the cohesive energies of 22 transition metals missed by 0.4 eV per atom on average, and a compound carries its elements' errors in proportion.", "The states at the Fermi level are averaged over about 0.1 eV.", "The formation energy is relative to fcc Pt, fcc Pd (ferromagnetic in r²SCAN, unlike the real metal; the moments lower that metal by about 10 meV per Pd atom) and rhombohedral Sb.", "Our list of phases has no other structure of this formula, so none was compared."], "values": {"formation_energy_eV_per_atom": -0.208, "energy_above_hull_meV_per_atom": 112, "cohesive_energy_eV_per_atom": 4.71, "band_gap_eV": 0.0, "states_at_fermi_level_per_eV_per_atom": 0.9, "unenhanced_sommerfeld_coefficient_mJ_per_K2_per_mol_of_atoms": 2.13, "density_g_per_cm3": 15.56, "volume_Å3_per_atom": 16.5, "magnetic_order": "none", "formation_energy_with_spin_orbit_eV_per_atom": -0.177, "band_gap_with_spin_orbit_eV": 0.0, "states_at_fermi_level_with_spin_orbit_per_eV_per_atom": 0.87, "dimensions_of_bonding": 3, "is_polar": false, "nearest_neighbours_Å": {"Pd–Sb": 2.84, "Pt–Pt": 2.84}, "neighbours": {"Pt": "4 Pt at 2.84 Å, 4 Pd at 2.87 Å and 4 Sb at 2.87 Å [cuboctahedron]", "Pd": "4 Sb at 2.84 Å and 8 Pt at 2.87 Å [cuboctahedron]", "Sb": "4 Pd at 2.84 Å and 8 Pt at 2.87 Å [cuboctahedron]"}, "lowest_mixture_of_other_formulas": [{"formula": "Pt5Sb2", "space_group": "Cmcm", "share_of_atoms": 0.547, "formation_energy_eV_per_atom": -0.302, "structure_is_by_analogy": true}, {"formula": "Pd8Sb3", "space_group": "R-3c", "share_of_atoms": 0.344, "formation_energy_eV_per_atom": -0.45, "structure_is_from": "the Materials Project"}, {"formula": "Pt", "share_of_atoms": 0.109}], "energy_above_that_mixture_meV_per_atom": 112}, "structure": {"cell": {"a": 4.012, "c": 4.101}, "sites": [["Pt", "2e", 0, 0.5, 0.5], ["Pd", "1a", 0, 0, 0], ["Sb", "1c", 0.5, 0.5, 0]], "relaxed_in": "r²SCAN", "before_relaxation": {"source": "a calculated one from the Alexandria database", "space_group": "P4/mmm", "cell": {"a": 4.036, "c": 4.152}, "sites": [["Pt", "2e", 0, 0.5, 0.5], ["Pd", "1a", 0, 0, 0], ["Sb", "1c", 0.5, 0.5, 0]]}}, "notes_on_the_results": {"notes": ["No lower state came from starting with parallel or opposed spins."]}, "run_times": {"relaxation_and_ground_state": ["The learned potential PET-MAD, first guess at the structure, which DFT may not use (4 atoms): 12 s on 4 vCPUs (Intel Xeon).", "Our DFT code, r²SCAN single point, 14 runs: from 4 s (4 atoms, 432 k-points, spin-polarised, light settings) to 13 s (8 atoms, 216 k-points, spin-polarised, light settings) on 4 vCPUs (AMD EPYC), summing to 1.9 min.", "Our DFT code, r²SCAN relaxation (4 atoms, 588 k-points, 5 steps): 9 s on 4 vCPUs (AMD EPYC).", "Our DFT code, r²SCAN relaxation (4 atoms, 3,136 k-points, 4 steps): 8 s on 16 vCPUs (AMD EPYC).", "Our DFT code, r²SCAN single point with band energies (4 atoms, 640 k-points, bands at 292 k-points): 6 s on 4 vCPUs (AMD EPYC).", "Our DFT code, r²SCAN single point with density of states (4 atoms, 2,000 k-points): 17 s on 4 vCPUs (AMD EPYC).", "Our DFT code, r²SCAN+SOC single point with density of states (4 atoms, 2,000 k-points): 26 s on 16 vCPUs (Intel Xeon).", "Together these used 20 vCPU-minutes."]}}